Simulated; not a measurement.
{"formula": "K2DyTmTe4", "space_group": "P2/m", "property": "band gap", "method": {"name": "HSE06, without phonons or spin–orbit coupling, but for the values that name the coupling", "program": "our DFT code", "known_error": "In our tests on six semiconductors with 4f electrons in the core, HSE06's gap was narrower than the measured one, mostly an edge of absorption, by 0.35 eV on average and by up to 0.6."}, "notes": ["Real 4f levels can lie within the gap, and absorb light below it.", "Coordinates of k are in the reciprocal axes of the conventional cell.", "The remaining notes are on the crystal's structure and ground state.", "Dy and Tm are calculated as trivalent, with their 4f electrons held in the core, so those moments and levels are left out. Their PAW files are pslibrary's, regenerated with an added f projector that was set by agreement with VASP.", "Tm's empty 4f level may really lie below the conduction band, and narrow the gap.", "The ground state's values with spin–orbit coupling are our DFT code's without it, plus the changes that VASP finds in r²SCAN, since our DFT code can't add it with our PAW files that hold 4f electrons in the core."], "caution": "The crystal's structure or ground state is in some doubt; see the notes after the results.", "values": {"band_gap_eV": 1.92, "gap_type": "direct", "valence_top_at": "Γ", "conduction_bottom_at": "Γ", "least_direct_gap_eV": 1.92, "band_gap_with_spin_orbit_eV": 1.61, "least_direct_gap_with_spin_orbit_eV": 1.61}, "structure": {"cell": {"a": 7.672, "b": 4.428, "c": 8.491, "beta": 107.54}, "sites": [["K", "1a", 0, 0, 0], ["K", "1e", 0.5, 0.5, 0], ["Dy", "1f", 0, 0.5, 0.5], ["Tm", "1g", 0.5, 0, 0.5], ["Te", "2m", 0.2396, 0, 0.7107], ["Te", "2n", 0.266, 0.5, 0.2907]], "relaxed_in": "r²SCAN+rVV10", "starting_structure": "a calculated one from the Alexandria database"}, "ground_state": {"method": "r²SCAN+rVV10", "program": "our DFT code", "energy_above_hull_meV_per_atom": 0, "band_gap_eV": 1.57, "band_gap_with_spin_orbit_eV": 1.26, "magnetic_order_without_4f_moments": "none"}, "notes_on_the_results": {"notes": ["The conduction bands are as low at the zone-boundary point k = (0.5, 0.5, −0.5), to within 0.01 eV.", "The gap with spin–orbit coupling is HSE06's, less the 0.31 eV that the coupling takes from the gap in VASP's r²SCAN on this structure. That is only an estimate, and may be too wide, since VASP's band edges weren't searched for. The least direct gap with it is estimated in the same way. The coupling can't be added in our DFT code, since our PAW files with 4f electrons in the core are only scalar-relativistic.", "The remaining notes are on the crystal's structure and ground state.", "The ground state's band edges weren't searched for again with spin–orbit coupling, so its gap with that may be too wide."]}, "run_times": {"this_property": ["Our DFT code, HSE06 single point with band energies (8 atoms, 45 k-points, bands at 4 k-points): 2.5 min on 16 vCPUs (Intel Xeon)."]}}